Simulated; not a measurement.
{"formula": "Ti6O11", "space_group": "P-1", "property": "Bader charges", "method": {"name": "r²SCAN+U (U = 1.4 eV on Ti), with Bader's analysis of the density", "program": "our DFT code", "known_error": "In our tests on over 100 crystals, our DFT code's and VASP's mean charges of an element differed by 0.01 e in the median, and by about 0.3 e at most, in perchlorates, where our DFT code's match a calculation with all the electrons."}, "notes": ["Sites are numbered by element in the order of the structure's list, and are given only where an element's atoms differ by 0.05 e or more.", "A Bader charge is not an oxidation state: in a salt it's usually smaller, and in an alloy it also counts how the atoms share the space.", "Our own script averages the atoms' charges, and gives any maximum of the density on a bond between two like atoms of a non-metal or metalloid to those atoms.", "The remaining notes are on the crystal's structure and ground state.", "r²SCAN+U can choose the wrong magnetic order, or give one to a crystal that really has none.", "A U can give moments to a compound with one d electron that really has none, as it does the metal SrVO₃, and VO₂, whose ions really pair."], "caution": "The crystal's structure or ground state is in some doubt; see the notes after the results.", "structure": {"cell": {"a": 5.602, "b": 7.152, "c": 9.72, "alpha": 89.72, "beta": 79.41, "gamma": 71.28}, "sites": [["Ti", "2i", 0.1783, 0.3033, 0.0684], ["Ti", "2i", 0.1863, 0.801, 0.0638], ["Ti", "2i", 0.2269, 0.3659, 0.4175], ["Ti", "2i", 0.2213, 0.8651, 0.4183], ["Ti", "2i", 0.3095, 0.4317, 0.7593], ["Ti", "2i", 0.3164, 0.9355, 0.7552], ["O", "2i", 0.0038, 0.6035, 0.1074], ["O", "2i", 0.0519, 0.9269, 0.2433], ["O", "2i", 0.1023, 0.1465, 0.473], ["O", "2i", 0.1218, 0.484, 0.6128], ["O", "2i", 0.1908, 0.6999, 0.856], ["O", "2i", 0.2156, 0.0331, 0.9645], ["O", "2i", 0.3486, 0.2357, 0.2197], ["O", "2i", 0.369, 0.5774, 0.3467], ["O", "2i", 0.4014, 0.8032, 0.5775], ["O", "2i", 0.4337, 0.1445, 0.7043], ["O", "2i", 0.4814, 0.328, 0.9302]], "relaxed_in": "r²SCAN+U (U = 1.4 eV on Ti)", "starting_structure": "a measured one from the Crystallography Open Database"}, "values": {"mean_charges_e": {"Ti": 2.29, "O": -1.25}, "charges_of_unlike_sites_e": {"Ti1": 2.12, "Ti2": 2.34, "Ti3": 2.28, "Ti4": 2.27, "Ti5": 2.37, "Ti6": 2.39, "O1": -1.31, "O2": -1.23, "O3": -1.24, "O4": -1.24, "O5": -1.32, "O6": -1.3, "O7": -1.25, "O8": -1.24, "O9": -1.23, "O10": -1.21, "O11": -1.22}, "mean_basin_volumes_Å3": {"Ti": 7.3, "O": 12.5}}, "ground_state": {"method": "r²SCAN+U", "program": "our DFT code", "energy_above_hull_meV_per_atom": 2, "magnetic_order": "antiferromagnetic", "kind_of_order_is_decided_in_this_method": false}, "notes_on_the_results": {"notes": ["The remaining notes are on the crystal's structure and ground state.", "The magnetic order is undecided, since the lowest states are too close to rank with confidence."]}, "run_times": {"this_property": ["Our DFT code, r²SCAN+U single point with Bader charges (68 atoms, 72 k-points, spin-polarised): 12 min on 16 vCPUs (AMD EPYC)."]}}